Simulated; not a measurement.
{"formula": "RbYS2", "space_group": "R-3m", "property": "point defect", "of": {"defect": "N on S's site"}, "method": {"name": "HSE06 supercell at one k-point, with the atoms held where r²SCAN+rVV10 left them after a search in PBEsol, and corrected for its size", "program": "VASP 6.6.1, with our DFT code for the band gap and the permittivities, and pydefect 0.10.1 for the correction"}, "notes": ["Charges from +3 to −1 were calculated, in a supercell of 48 atoms whose images lie 11.4 Å apart. There, at one mean-value k-point, away from Γ, VASP relaxed 18 defect structures with PBEsol, and then, with r²SCAN+rVV10, the best at each charge that the defect held. A relaxation stops, often at its first step in the second functional, once it is predicted to gain under 4 meV more in the first or 8 meV in the second, and that gain is counted. One that runs out of steps may have up to 50 meV left. The size correction (after Kumagai and Oba) uses a static permittivity of 7.2 to 12.4 by axis.", "Only the nearest neighbours are listed, so longer bonds may be left out.", "The remaining notes are on the crystal's structure and ground state.", "The gap in r²SCAN+rVV10 is typically 20 to 30% too narrow, by our tests."], "caution": "Some of these results are doubtful; see the notes after them.", "structure": {"cell": {"a": 4.046, "c": 22.828}, "sites": [["Rb", "3a", 0, 0, 0], ["Y", "3b", 0, 0, 0.5], ["S", "6c", 0, 0, 0.2313]], "relaxed_in": "r²SCAN+rVV10", "starting_structure": "a measured one from the Crystallography Open Database"}, "values": {"host_band_gap_eV": 3.27, "stable_charges": null, "transition_levels": [{"charges": "+2/0", "above_valence_band_eV": null, "below_conduction_band_eV": null}, {"charges": "0/-1", "above_valence_band_eV": 0.98, "below_conduction_band_eV": 2.28}]}, "ground_state": {"method": "r²SCAN+rVV10", "program": "our DFT code", "energy_above_hull_meV_per_atom": 0, "magnetic_order": "none"}, "notes_on_the_results": {"notes": ["VASP then ran HSE06 on four of the defect's structures and on the perfect cell, with the atoms held. Those are the states that were stable in r²SCAN or might become so, and the hybrid hasn't tested any other charge. The valence-band top is the perfect cell's highest level, moved by r²SCAN's step from its k-point to the true top, and the gap of 3.3 eV is HSE06's by our DFT code.", "The study in r²SCAN has these doubts. The closed shell at a charge of +1 came out unstable beside a stable open one, from whose structure it wasn't started. So a lower form or spin of it may have been missed, and its energy and levels aren't settled. The hybrid ran only on its structures, so a level beside a charge of +1 isn't settled here either.", "As the Fermi level rises through the gap, the defect's charge seems to go from +2 to 0, then −1. (+2/0) isn't settled, and came out 0.95 eV above the valence-band top and 2.31 eV below the conduction-band bottom. It takes more than one electron at once, but there the charge +1 lies 0.03 eV higher, so near that a negative U isn't shown. (0/−1) lies 0.98 eV above the valence-band top and 2.28 eV below the conduction-band bottom.", "Counting from the valence-band top, the study from r²SCAN+rVV10's energies, in the same gap, has (+2/0) at 0.78 eV; (0/−1) at 0.93 eV. Not all of that study's levels are settled.", "At a charge of −1, it has 3 Y at 2.23 Å, where S had 3 Y at 2.76 Å and 3 Rb at 3.30 Å (of which 3 Rb are now 3.62 Å away), and lies 0.5 Å off the site. At a charge of 0, with one unpaired electron and 85% of the atoms' spin on one N, it has 3 Y at 2.37 Å, where S had 3 Y at 2.76 Å and 3 Rb at 3.30 Å (of which 3 Rb are now 3.71 Å away), and lies 0.6 Å off the site. At a charge of +2, with one unpaired electron and 69% of the atoms' spin on one N, it has 1 S at 1.70 Å and 2 Y at 2.29 Å, where S had 3 Y at 2.76 Å and 3 Rb at 3.30 Å (of which 3 Rb are now 3.99 to 5.01 Å away and 1 Y is now 3.74 Å away), and lies 1.9 Å off the site.", "HSE06 often makes so wide a gap too narrow, by a few tenths of an eV or, in the widest, by over 2 eV, so levels may lie further from one edge or both than is given, and one just inside the true gap may be missed."], "on_the_method": {"known_error": "Only two deep acceptors' levels were checked, which were 0.06 and 0.13 eV deeper than measured."}}, "run_times": {"this_property": ["Our DFT code, r²SCAN single point, 2 runs (4 atoms): 4 s (100 k-points) and 6 s (392 k-points) on 4 vCPUs (AMD EPYC).", "Our DFT code, r²SCAN single point with band energies, 2 runs (4 atoms, 100 k-points): 4 s (bands at 8 k-points) and 6 s (bands at 68 k-points) on 4 vCPUs (AMD EPYC).", "Our DFT code, HSE06 single point (4 atoms, 100 k-points): 10 s on 16 vCPUs (AMD EPYC).", "Our DFT code, r²SCAN single point with band energies (4 atoms, 196 k-points, bands at 4 k-points): 5 s on 4 vCPUs (AMD EPYC).", "Our DFT code, r²SCAN DFPT Γ-point phonons, permittivity and Born charges with their ground state (4 atoms, 100 k-points, further k-points of its own for the field's response): 23 s on 4 vCPUs (AMD EPYC).", "pydefect, finite-size charge corrections, 22 runs: 2 to 4 s each on 4 vCPUs (AMD EPYC), summing to 49 s.", "Its runs, timed or not, include those on the perfect crystal, and the semilocal search for the defect's structures."]}}